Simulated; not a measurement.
{"formula": "CuAuSe4", "space_group": "P2/c", "property": "relaxed structure and formation energy", "method": {"name": "r²SCAN", "program": "dft", "known_error": "On compounds other than oxides and halides in our tests, it missed measured formation enthalpies by 0.06 eV per atom and volumes by 1.6% on average. Its competing phases and elements may have used any of our builds. Put on one zero, their energies agreed within 0.13 meV per atom in nine of ten, but about one magnetic run in fifty ended in another state."}, "notes": ["A learned potential took the relaxation's first steps, and DFT finished it. No distortion of lower symmetry was looked for, except any that an order of spins or orbitals brings, so the crystal may be unstable against one.", "The values with spin–orbit coupling rest on a further run, with no atom moved. All the others leave it out.", "The hull is built from a list of measured and predicted phases of these elements, in the same method. Most of those were relaxed by a learned potential and then loosely by DFT, which in a few left the potential's cell as it was.", "In our tests the cohesive energies of 22 transition metals missed by 0.4 eV per atom on average, and a compound carries its elements' errors in proportion.", "A label such as Se1 counts that element's sites, in the structure's order.", "The formation energy is relative to fcc Cu, fcc Au and trigonal Se.", "r²SCAN puts Cu's and Ag's filled d levels too high, so such a compound's gap is typically 0.6 to 1.1 eV too narrow, and can close."], "caution": "Some of these results are doubtful; see the notes after them.", "values": {"formation_energy_eV_per_atom": -0.112, "energy_above_hull_meV_per_atom": 0, "cohesive_energy_eV_per_atom": 3.02, "band_gap_eV": 0.0, "states_at_fermi_level_per_eV_per_atom": 0.018, "unenhanced_sommerfeld_coefficient_mJ_per_K2_per_mol_of_atoms": 0.04, "density_g_per_cm3": 7.22, "volume_Å3_per_atom": 22.08, "magnetic_order": "none", "formation_energy_with_spin_orbit_eV_per_atom": -0.114, "band_gap_with_spin_orbit_eV": 0.0, "states_at_fermi_level_with_spin_orbit_per_eV_per_atom": 0.016, "dimensions_of_bonding": 3, "is_polar": false, "nearest_neighbours_Å": {"Se–Se": 2.4, "Cu–Se": 2.41, "Au–Se": 2.51}, "neighbours": {"Cu": "6 Se (2 at 2.41, 2 at 2.46 and 2 at 3.33 Å) [2 more Se at 3.80 Å]", "Au": "6 Se (2 at 2.51, 2 at 2.54 and 2 at 3.27 Å) [AuSe₄ square, angles 85 to 95°; 2 more Se at 3.79 Å]", "Se1": "1 Se at 2.40 Å, 2 Cu at 2.46 and 3.33 Å and 1 Au at 2.51 Å", "Se2": "1 Se at 2.40 Å, 1 Cu at 2.41 Å and 2 Au at 2.54 and 3.27 Å"}, "shortest_distances_of_other_pairs_Å": {"Cu–Au": 3.89}, "lowest_mixture_of_other_formulas": [{"formula": "AuSe", "space_group": "C2/m", "share_of_atoms": 0.333, "formation_energy_eV_per_atom": -0.132, "structure_is_from": "the Materials Project"}, {"formula": "CuSe", "space_group": "P-3m1", "share_of_atoms": 0.333, "formation_energy_eV_per_atom": -0.203, "structure_is_from": "our own calculations"}, {"formula": "Se", "share_of_atoms": 0.333}], "energy_above_that_mixture_meV_per_atom": 0}, "measured": ["Measured on CuAuSe4 (P21/m): optical gap 0.52 eV (roughly, at room temperature, by diffuse reflectance).", "Measured on CuAuSe4 (P21/m): volume 21.67 Å³/atom (diffraction)."], "structure": {"cell": {"a": 8.059, "b": 4.344, "c": 9.111, "beta": 123.81}, "sites": [["Cu", "2e", 0, 0.0459, 0.25], ["Au", "2b", 0.5, 0.5, 0], ["Se", "4g", 0.1927, 0.4129, 0.1962], ["Se", "4g", 0.2863, 0.1119, 0.0321]], "relaxed_in": "r²SCAN", "before_relaxation": {"source": "a calculated one from the Alexandria database", "space_group": "P2/c", "cell": {"a": 8.155, "b": 4.355, "c": 9.189, "beta": 123.87}, "sites": [["Cu", "2e", 0, 0.0375, 0.25], ["Au", "2b", 0.5, 0.5, 0], ["Se", "4g", 0.1904, 0.4141, 0.1956], ["Se", "4g", 0.2867, 0.1083, 0.0329]]}}, "notes_on_the_results": {"notes": ["The states at the Fermi level are averaged over about 0.1 eV. The mesh of k-points doesn't resolve so few, so they and the Sommerfeld coefficient are only rough.", "Through its 6 Se, Cu shares edges with 2 Cu and 4 Au. Through its 6 Se, Au shares edges with 4 Cu and 2 Au.", "Another structure of this formula, a measured one (COD 4331413) in space group P2_1/m, lies 4 meV per atom below the crystal, which counts as a tie, and its volume is about 2% larger.", "No lower state came from starting with parallel spins.", "It has no gap, as the valence and conduction bands overlap, by at least 0.04 eV.", "With spin–orbit coupling it has no gap, as the valence and conduction bands touch. Without it there is none, as they overlap by at least 0.04 eV."]}, "run_times": {"relaxation_and_ground_state": ["The learned potential PET-MAD, first guess at the structure, which DFT may not use (12 atoms): 13 s on 4 vCPUs (AMD EPYC).", "r²SCAN single point, 2 runs (12 atoms): 10 s (32 k-points, spin-polarised) and 24 s (120 k-points, light settings) on 4 vCPUs.", "r²SCAN single point, 3 runs (12 atoms): from 6 s to 11 s (both of those: 120 k-points, spin-polarised, light settings) on 16 vCPUs, summing to 27 s.", "r²SCAN relaxation, 2 runs (12 atoms): 6 s (144 k-points, 2 steps) and 9 s (80 k-points, 6 steps) on 16 vCPUs (AMD EPYC).", "r²SCAN single point with band energies (12 atoms, 105 k-points, bands at 121 k-points): 19 s on 16 vCPUs (Intel Xeon).", "r²SCAN single point with band energies, 2 runs (12 atoms, 105 k-points): 18 s (bands at 11 k-points) and 28 s (bands at 16 k-points) on 4 vCPUs.", "r²SCAN single point with density of states (12 atoms, 80 k-points, 640-point k-mesh for the density of states): 15 s on 16 vCPUs (AMD EPYC).", "r²SCAN+SOC single point with density of states (12 atoms, 80 k-points, 640-point k-mesh for the density of states): 10 min on 16 vCPUs (Intel Xeon).", "r²SCAN+SOC single point with band energies (12 atoms, 80 k-points, bands at 15 k-points): 37 s on 16 vCPUs (Intel Xeon).", "Together these used 3.3 vCPU-hours."]}}